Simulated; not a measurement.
{"formula": "Ba4GaTaO8", "space_group": "Cmmm", "property": "effective masses", "method": {"name": "r²SCAN without spin–orbit coupling or phonons, as the bare bands' conductivity masses, averaged over each edge's carriers at 300 K", "program": "The DFT code and BoltzTraP2 26.3.1", "known_error": "In our tests against HSE06 with spin–orbit coupling, r²SCAN's mean masses were 8% off for the electrons of 12 semiconductors and 13% off for the holes of nine, which were mostly too light."}, "notes": ["A carrier's mass is the harmonic mean over directions.", "The distance to the next band is the least at one k-point, among the states within 0.1 eV of the edge.", "Spin–orbit coupling on its heavy atoms can change the masses markedly.", "Coordinates of k are in the reciprocal axes of the conventional cell.", "The remaining notes are on the crystal's structure and ground state.", "In a wide-gap oxide of Ti, V, Nb, Ta, Mo or W, the gap in r²SCAN is typically 0 to 15% below the measured edge of absorption, by our tests."], "structure": {"cell": {"a": 5.76, "b": 13.257, "c": 5.75}, "sites": [["Ba", "4i", 0, 0.3527, 0], ["Ba", "4j", 0, 0.144, 0.5], ["Ga", "2a", 0, 0, 0], ["Ta", "2c", 0.5, 0, 0.5], ["O", "4i", 0, 0.1483, 0], ["O", "4j", 0, 0.348, 0.5], ["O", "8o", 0.2559, 0, 0.2557]], "relaxed_in": "r²SCAN", "starting_structure": "a calculated one, made by putting other elements into a structure from the Materials Project or the Crystallography Open Database and relaxing it with the learned potential PET-OMat"}, "values": {"electron_mass_mₑ": 0.69, "electron_masses_by_direction_mₑ": {"along a": 0.61, "along b": 0.72, "along c": 0.78}, "electron_density_of_states_mass_mₑ": 0.81, "effective_density_of_conduction_states_at_300_K_per_cm3": 1.8e+19, "conduction_bottom_at": "zone-boundary point k = (0, 1, 0)", "distance_to_the_next_conduction_band_eV": 0.36, "hole_mass_mₑ": 2.3, "hole_masses_by_direction_mₑ": {"along c": 1.6, "along a": 1.7, "along b": 11}, "hole_density_of_states_mass_mₑ": 7.1, "effective_density_of_valence_states_at_300_K_per_cm3": 4.7e+20, "valence_top_at": "zone-boundary point k = (0, 1, 0)", "distance_to_the_next_valence_band_eV": 0.0}, "ground_state": {"method": "r²SCAN", "program": "dft", "energy_above_hull_meV_per_atom": 0, "magnetic_order": "none"}, "notes_on_the_results": {"notes": ["Two bands meet at the valence top."]}, "run_times": {"this_property": ["r²SCAN single point with band energies (14 atoms, 48 k-points, bands at 58 k-points): 20 s on 4 vCPUs (AMD EPYC).", "r²SCAN single point with band energies, 5 runs (14 atoms, 48 k-points): from 10 s (bands at 100 k-points) to 21 s (bands at 320 k-points) on 16 vCPUs (AMD EPYC), summing to 78 s.", "BoltzTraP2, band interpolation and Boltzmann transport (14 atoms, 7 bands, 654 irreducible k-points): 26 s on 4 vCPUs (AMD EPYC).", "Together these used 24 vCPU-minutes."]}}